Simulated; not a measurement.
{"formula": "ZrRhAuZn", "space_group": "I-4m2", "property": "relaxed structure and formation energy", "method": {"name": "r²SCAN", "program": "our DFT code", "known_error": "On alloys and other crystals with few anions or none in our tests, it missed measured formation enthalpies by 0.05 eV per atom and volumes by 1.5% on average. Its competing phases and elements may have used any of our builds. Put on one zero, their energies agreed within 0.13 meV per atom in nine of ten, but about one magnetic run in fifty ended in another state."}, "notes": ["A learned potential took the relaxation's first steps, and DFT finished it. No distortion of lower symmetry was looked for, except any that an order of spins or orbitals brings, so the crystal may be unstable against one.", "The hull is built from a list of measured and predicted phases of these elements, in the same method. Most of those were relaxed by a learned potential and then loosely by DFT, which in a few left the potential's cell as it was.", "In our tests the cohesive energies of 22 transition metals missed by 0.4 eV per atom on average, and a compound carries its elements' errors in proportion.", "The states at the Fermi level are averaged over about 0.1 eV.", "The formation energy is relative to ω-Zr (lower in r²SCAN than its usual form), fcc Rh, fcc Au and hcp Zn.", "Our list of phases has no other structure of this formula, so none was compared."], "values": {"formation_energy_eV_per_atom": -0.603, "energy_above_hull_meV_per_atom": 78, "cohesive_energy_eV_per_atom": 4.61, "band_gap_eV": 0.0, "states_at_fermi_level_per_eV_per_atom": 0.19, "unenhanced_sommerfeld_coefficient_mJ_per_K2_per_mol_of_atoms": 0.45, "density_g_per_cm3": 11.62, "volume_Å3_per_atom": 16.31, "magnetic_order": "none", "formation_energy_with_spin_orbit_eV_per_atom": -0.622, "band_gap_with_spin_orbit_eV": 0.0, "states_at_fermi_level_with_spin_orbit_per_eV_per_atom": null, "dimensions_of_bonding": 3, "is_polar": false, "nearest_neighbours_Å": {"Rh–Zn": 2.83, "Zr–Au": 2.83, "Zr–Rh": 2.83}, "neighbours": {"Zr": "4 Rh at 2.83 Å, 4 Au at 2.83 Å and 4 Zn at 2.88 Å [cuboctahedron]", "Rh": "4 Zr at 2.83 Å, 4 Zn at 2.83 Å and 4 Au at 2.88 Å [cuboctahedron]", "Au": "4 Zr at 2.83 Å, 4 Zn at 2.83 Å and 4 Rh at 2.88 Å [cuboctahedron]", "Zn": "4 Rh at 2.83 Å, 4 Au at 2.83 Å and 4 Zr at 2.88 Å [cuboctahedron]"}, "lowest_mixture_of_other_formulas": [{"formula": "ZrRh2Zn", "space_group": "Fm-3m", "share_of_atoms": 0.429, "formation_energy_eV_per_atom": -0.848, "structure_is_from": "the Materials Project"}, {"formula": "ZrAu2", "space_group": "I4/mmm", "share_of_atoms": 0.268, "formation_energy_eV_per_atom": -0.637, "structure_is_from": "the Materials Project"}, {"formula": "Zr3Au4Zn2", "space_group": "C2/m", "share_of_atoms": 0.161, "formation_energy_eV_per_atom": -0.575, "structure_is_from": "Alexandria"}, {"formula": "RhZn3", "space_group": "I4/mmm", "share_of_atoms": 0.143, "formation_energy_eV_per_atom": -0.386, "structure_is_from": "Alexandria"}], "energy_above_that_mixture_meV_per_atom": 78}, "structure": {"cell": {"a": 4.075, "c": 7.856}, "sites": [["Zr", "2a", 0, 0, 0], ["Rh", "2c", 0, 0.5, 0.25], ["Au", "2d", 0, 0.5, 0.75], ["Zn", "2b", 0, 0, 0.5]], "relaxed_in": "r²SCAN", "before_relaxation": {"source": "a calculated one from the Alexandria database", "space_group": "I-4m2", "cell": {"a": 4.11, "c": 7.941}, "sites": [["Zr", "2a", 0, 0, 0], ["Rh", "2c", 0, 0.5, 0.25], ["Au", "2d", 0, 0.5, 0.75], ["Zn", "2b", 0, 0, 0.5]]}}, "notes_on_the_results": {"notes": ["The values with spin–orbit coupling rest on a further run, with no atom moved. All the others leave it out. In our tests on six compounds, our DFT code and VASP differed by 0.01 eV per atom on average in the coupling's effect on the formation energy. The states vary steeply with energy near the Fermi level, so their average can be far from the density at that level itself.", "No lower state came from starting with parallel or opposed spins.", "Its electrons could fill whole bands, but these overlap the next by at least 0.89 eV."]}, "run_times": {"relaxation_and_ground_state": ["The learned potential PET-MAD, first guess at the structure, which DFT may not use (4 atoms): 11 s on 4 vCPUs (AMD EPYC).", "Our DFT code, r²SCAN single point, 7 runs: from 7 s (4 atoms, 576 k-points, light settings) to 36 s (8 atoms, 288 k-points, spin-polarised, light settings) on 4 vCPUs (Intel Xeon), summing to 1.8 min.", "Our DFT code, r²SCAN single point (8 atoms, 288 k-points, spin-polarised, light settings): 11 s on 16 vCPUs (AMD EPYC).", "Our DFT code, r²SCAN relaxation (4 atoms, 600 k-points, 4 steps): 17 s on 4 vCPUs (Intel Xeon).", "Our DFT code, r²SCAN relaxation (4 atoms, 3,456 k-points, 4 steps): 13 s on 16 vCPUs (AMD EPYC).", "Our DFT code, r²SCAN single point with band energies (4 atoms, 800 k-points, bands at 301 k-points): 26 s on 4 vCPUs (Intel Xeon).", "Our DFT code, r²SCAN single point with density of states (4 atoms, 2,000 k-points): 26 s on 4 vCPUs (Intel Xeon).", "Our DFT code, r²SCAN+SOC single point with density of states (4 atoms, 2,000 k-points): 16 s on 16 vCPUs (AMD EPYC).", "Together these used 23 vCPU-minutes."]}}